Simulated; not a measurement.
{"formula": "K5PdO2I", "space_group": "P4/mmm", "property": "refractive index and optical absorption", "method": {"name": "r²SCAN+rVV10 by independent particles, moved to HSE06's gap, without excitons, local fields, phonons or spin–orbit coupling", "program": "dft", "known_error": "In our tests on 54 crystals with direct gaps over 1.2 eV, it missed the refractive index measured below the gap by 3% on average, while Abbe numbers were about a quarter too high, and absorption near the edge was often only half the measured."}, "notes": ["The onsets share the error of HSE06's gap. We have no test on such crystals, and in our tests on nine compounds of Pd, Pt or Ir without moments, none an oxide, fluoride or chloride, HSE06 missed the measured gap by 0.3 eV on average, either way."], "caution": "Some of these results are doubtful; see the notes after them.", "values": {"refractive_index_at_long_wavelengths": 1.89, "electronic_permittivity": 3.57, "refractive_index_at_589_nm": 2.08, "refractive_index_at_589_nm_by_polarisation": {"across c": 2.16, "along c": 1.91}, "birefringence_at_long_wavelengths": 0.066, "birefringence_at_589_nm": 0.249, "abbe_number": null, "onset_of_direct_absorption_at_1_per_μm_eV": 1.91, "onset_above_band_gap_eV": 0.3, "onset_of_direct_absorption_at_10_per_μm_eV": 2.79, "direct_absorption_at_589_nm_per_μm": 1.8, "efficiency_of_an_ideal_solar_cell_0.5_μm_thick_by_direct_absorption_percent": 15.9}, "structure": {"cell": {"a": 5.258, "c": 9.185}, "sites": [["K", "1a", 0, 0, 0], ["K", "4i", 0, 0.5, 0.2921], ["Pd", "1b", 0, 0, 0.5], ["O", "2g", 0, 0, 0.2752], ["I", "1c", 0.5, 0.5, 0]], "relaxed_in": "r²SCAN+rVV10", "starting_structure": "a calculated one from the Alexandria database"}, "ground_state": {"method": "r²SCAN+rVV10", "program": "dft", "energy_above_hull_meV_per_atom": 47, "magnetic_order": "none"}, "notes_on_the_results": {"notes": ["Every transition is moved up by 0.96 eV, which makes the least direct gap 1.71 eV, as in HSE06. The band gap in HSE06 is 1.62 eV, and without phonons nothing is absorbed between the two.", "The transition across r²SCAN+rVV10's least direct gap, at X, is forbidden or nearly so: its Kane energy 2|p|²/m is under 0.01 eV. The first transition at that point whose mean Kane energy is 1 eV or more lies 1.03 eV higher.", "Some polarisation reaches 1 per μm at 1.85 eV, and at 2.13 eV all of them do, a spread of 0.29 eV. By axis, it is first reached at 2.13 eV across c and 1.85 eV along c.", "Up to 9 eV, the mean ε₂, smoothed by 0.1 eV, has 5 peaks, of which the lowest in energy and the most prominent are 0.34 at 2.2 eV, 3.9 at 3.2 eV, 2.1 at 4.9 eV and 3.0 at 8.1 eV.", "Light of 589 nm lies above the direct gap, so the index there is the real part of a complex one, which we haven't tested and which can change fast with the wavelength. The mean index rises by 0.1631 from 656 to 486 nm, for an Abbe number of 6.6, which doesn't count, since the crystal absorbs at or near those wavelengths.", "Sunlight (AM1.5G) offers 24.9 mA/cm² above the band gap of 1.62 eV, of which a film 500 nm thick on a mirror, with no reflection at its front, absorbs 13.3 by direct transitions. With only the radiative loss of a perfect absorber with that gap, a film's efficiency would be 15.9%. That is as uncertain as the absorption near the edge.", "The shift exceeds the gap that it corrects, so the strength of the absorption near the edge is uncertain. If p, d or f levels of I form a band edge, spin–orbit coupling mixes them, which can brighten a weak or forbidden transition, though not one that parity forbids, and can shrink the spread between polarisations.", "Spin–orbit coupling, which is left out, narrows the band gap by 0.07 eV, but hardly changes the least direct one.", "The remaining notes are on the crystal's structure and ground state.", "In our tests on compounds of Rh, Ir, Pd, Pt or Au with oxygen or a halogen, so narrow a gap in r²SCAN+rVV10 was typically 45 to 65% narrower than HSE06's, which may itself be too wide."]}, "run_times": {"this_property": ["HSE06 single point with band energies (9 atoms, 75 k-points, bands at 5 k-points): 36 s on 16 vCPUs (Intel Xeon).", "r²SCAN+rVV10 single point with independent-particle optics (9 atoms, 128 k-points, 97 bands, k·p interpolation between the k-points): 29 s on 4 vCPUs (AMD EPYC).", "r²SCAN+rVV10 single point with independent-particle optics (9 atoms, 128 k-points, 1 k-point for the optics, 20 empty bands): 12 s on 4 vCPUs (AMD EPYC).", "Together these used 12 vCPU-minutes."]}}